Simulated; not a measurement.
{"formula": "C10H12O2S4W", "space_group": "P-1", "property": "electric field gradients and quadrupole couplings", "method": {"name": "r²SCAN+rVV10", "program": "dft", "known_error": "In our tests on 74 crystals, 83 quadrupole couplings of various elements lay typically 10% from the measured ones, and within 25% four times in five, though small ones can be far off."}, "notes": ["The gradients are for atoms at rest. Vzz is the tensor's principal value of largest size. A coupling is the size of eQVzz/h, for the isotope's tabulated quadrupole moment Q (Stone, IAEA, INDC(NDS)-0833, 2021). A site's number counts its element's sites in the structure's order.", "Spin–orbit coupling is left out, which can move the gradients at and beside W. In our tests it moved some heavy elements' by next to nothing, and Bi's in Bi₂Se₃ by over half.", "We haven't compared a gradient at W with measurement, so the known error doesn't cover it.", "Our tests had no ²H. Where water or a CH₃, NH₃ or NH₄ group turns, a measured coupling is an average, and can be far smaller."], "caution": "Some of these results are doubtful; see the notes after them.", "values": {"sites": {"W": {"Vzz_1e21_V_per_m2": -36.3, "asymmetry": 0.29}, "H1": {"Vzz_1e21_V_per_m2": 2.84, "asymmetry": 0.04, "isotope": "2H", "quadrupole_coupling_size_MHz": 0.196, "highest_NQR_line_MHz": 0.149}, "H2": {"Vzz_1e21_V_per_m2": 2.75, "asymmetry": 0.03, "isotope": "2H", "quadrupole_coupling_size_MHz": 0.19, "highest_NQR_line_MHz": 0.144}, "H3": {"Vzz_1e21_V_per_m2": 2.76, "asymmetry": 0.04, "isotope": "2H", "quadrupole_coupling_size_MHz": 0.191, "highest_NQR_line_MHz": 0.145}, "H4": {"Vzz_1e21_V_per_m2": 2.77, "asymmetry": 0.04, "isotope": "2H", "quadrupole_coupling_size_MHz": 0.191, "highest_NQR_line_MHz": 0.145}, "H5": {"Vzz_1e21_V_per_m2": 2.77, "asymmetry": 0.02, "isotope": "2H", "quadrupole_coupling_size_MHz": 0.191, "highest_NQR_line_MHz": 0.145}, "H6": {"Vzz_1e21_V_per_m2": 2.78, "asymmetry": 0.05, "isotope": "2H", "quadrupole_coupling_size_MHz": 0.192, "highest_NQR_line_MHz": 0.147}, "H7": {"Vzz_1e21_V_per_m2": 2.77, "asymmetry": 0.05, "isotope": "2H", "quadrupole_coupling_size_MHz": 0.192, "highest_NQR_line_MHz": 0.146}, "H8": {"Vzz_1e21_V_per_m2": 2.78, "asymmetry": 0.03, "isotope": "2H", "quadrupole_coupling_size_MHz": 0.192, "highest_NQR_line_MHz": 0.145}, "H9": {"Vzz_1e21_V_per_m2": 2.73, "asymmetry": 0.03, "isotope": "2H", "quadrupole_coupling_size_MHz": 0.188, "highest_NQR_line_MHz": 0.143}, "H10": {"Vzz_1e21_V_per_m2": 2.74, "asymmetry": 0.03, "isotope": "2H", "quadrupole_coupling_size_MHz": 0.189, "highest_NQR_line_MHz": 0.143}, "H11": {"Vzz_1e21_V_per_m2": 2.8, "asymmetry": 0.03, "isotope": "2H", "quadrupole_coupling_size_MHz": 0.194, "highest_NQR_line_MHz": 0.147}, "H12": {"Vzz_1e21_V_per_m2": 2.82, "asymmetry": 0.04, "isotope": "2H", "quadrupole_coupling_size_MHz": 0.195, "highest_NQR_line_MHz": 0.148}, "C1": {"Vzz_1e21_V_per_m2": -2.15, "asymmetry": 0.69}, "C2": {"Vzz_1e21_V_per_m2": -6.27, "asymmetry": 0.09}, "C3": {"Vzz_1e21_V_per_m2": 1.15, "asymmetry": 0.42}, "C4": {"Vzz_1e21_V_per_m2": -2.22, "asymmetry": 0.77}, "C5": {"Vzz_1e21_V_per_m2": 1.02, "asymmetry": 0.46}, "C6": {"Vzz_1e21_V_per_m2": 1.19, "asymmetry": 0.25}, "C7": {"Vzz_1e21_V_per_m2": -2.11, "asymmetry": 0.68}, "C8": {"Vzz_1e21_V_per_m2": 1.17, "asymmetry": 0.27}, "C9": {"Vzz_1e21_V_per_m2": -6.26, "asymmetry": 0.08}, "C10": {"Vzz_1e21_V_per_m2": -2.14, "asymmetry": 0.72}, "O1": {"Vzz_1e21_V_per_m2": 1.27, "asymmetry": 0.19, "Vzz_axis": "at 89° to its shortest bond (to C)", "isotope": "17O", "quadrupole_coupling_size_MHz": 0.786, "highest_NQR_line_MHz": 0.234}, "O2": {"Vzz_1e21_V_per_m2": 1.21, "asymmetry": 0.25, "Vzz_axis": "at 89° to its shortest bond (to C)", "isotope": "17O", "quadrupole_coupling_size_MHz": 0.75, "highest_NQR_line_MHz": 0.222}, "S1": {"Vzz_1e21_V_per_m2": 12.2, "asymmetry": 0.97, "isotope": "33S", "quadrupole_coupling_size_MHz": 20.5, "highest_NQR_line_MHz": 11.8}, "S2": {"Vzz_1e21_V_per_m2": 12.4, "asymmetry": 0.86, "isotope": "33S", "quadrupole_coupling_size_MHz": 20.8, "highest_NQR_line_MHz": 11.6}, "S3": {"Vzz_1e21_V_per_m2": 12.1, "asymmetry": 0.88, "isotope": "33S", "quadrupole_coupling_size_MHz": 20.4, "highest_NQR_line_MHz": 11.4}, "S4": {"Vzz_1e21_V_per_m2": 12.2, "asymmetry": 0.97, "isotope": "33S", "quadrupole_coupling_size_MHz": 20.5, "highest_NQR_line_MHz": 11.7}}}, "structure": {"cell": {"a": 7.021, "b": 7.407, "c": 13.534, "alpha": 93.62, "beta": 92.47, "gamma": 95.35}, "sites": [["W", "2i", 0.2252, 0.2753, 0.2361], ["H", "2i", 0.0742, 0.7791, 0.4827], ["H", "2i", 0.1509, 0.6256, 0.109], ["H", "2i", 0.1685, 0.358, 0.8396], ["H", "2i", 0.1476, 0.8637, 0.121], ["H", "2i", 0.222, 0.1307, 0.8459], ["H", "2i", 0.234, 0.3193, 0.5848], ["H", "2i", 0.2988, 0.7649, 0.0356], ["H", "2i", 0.2844, 0.9114, 0.4528], ["H", "2i", 0.2922, 0.7666, 0.5511], ["H", "2i", 0.3763, 0.2735, 0.4827], ["H", "2i", 0.3745, 0.1339, 0.584], ["H", "2i", 0.4008, 0.3105, 0.8789], ["C", "2i", 0.0002, 0.7386, 0.9897], ["C", "2i", 0.0422, 0.1029, 0.3004], ["C", "2i", 0.1593, 0.7484, 0.0677], ["C", "2i", 0.1883, 0.2671, 0.987], ["C", "2i", 0.2283, 0.7794, 0.477], ["C", "2i", 0.2487, 0.2674, 0.8823], ["C", "2i", 0.2788, 0.6293, 0.4065], ["C", "2i", 0.3702, 0.2736, 0.5634], ["C", "2i", 0.3981, 0.0799, 0.2514], ["C", "2i", 0.4653, 0.6069, 0.387], ["O", "2i", 0.0595, 1.0012, 0.6631], ["O", "2i", 0.4938, 0.9636, 0.2608], ["S", "2i", 0.0594, 0.7373, 0.868], ["S", "2i", 0.0961, 0.4824, 0.3511], ["S", "2i", 0.3639, 0.2652, 0.0787], ["S", "2i", 0.484, 0.5615, 0.6977]], "relaxed_in": "r²SCAN+rVV10", "starting_structure": "a measured one from the Crystallography Open Database"}, "ground_state": {"method": "r²SCAN+rVV10", "program": "dft", "energy_above_hull_meV_per_atom": 193, "magnetic_order": "none"}, "notes_on_the_results": {"notes": ["By Löwdin's projections, O1's p orbital along the axis of Vzz holds 1.48 electrons, and the two across it 1.54 each on average; O2's p orbital along the axis of Vzz holds 1.48 electrons, and the two across it 1.54 each on average. These counts move charge from anions to cations, so they compare only between sites with like neighbours, and to about 0.03 electron. In our tests an imbalance of under 0.2 electron followed the gradient poorly.", "Where the asymmetry is near 1, Vzz's sign and axis say little.", "The remaining notes are on the crystal's structure and ground state.", "In our tests on crystals of molecules, so narrow a gap in r²SCAN+rVV10 was typically 25 to 40% narrower than HSE06's."]}, "run_times": {"this_property": ["r²SCAN+rVV10 single point with electric field gradients (58 atoms, 60 k-points): 26 s on 16 vCPUs (AMD EPYC).", "r²SCAN+rVV10 single point (58 atoms, 60 k-points): 27 s on 16 vCPUs (AMD EPYC).", "Together these used 14 vCPU-minutes."]}}